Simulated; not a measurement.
{"formula": "Na2Tl2OsO6", "space_group": "C2/m", "property": "relaxed structure and formation energy", "method": {"name": "r²SCAN", "program": "our DFT code", "known_error": "On oxides and halides in our tests, it missed measured formation enthalpies by 0.07 eV per atom and volumes by 1% on average. Its competing phases and elements may have used any of our builds. Put on one zero, their energies agreed within 0.13 meV per atom in nine of ten, but about one magnetic run in fifty ended in another state."}, "notes": ["A learned potential took the relaxation's first steps, and DFT finished it. No distortion of lower symmetry was looked for, except any that an order of spins or orbitals brings, so the crystal may be unstable against one.", "The values with spin–orbit coupling rest on a further run, with no atom moved. All the others leave it out. In our tests on six compounds, our DFT code and VASP differed by 0.01 eV per atom on average in the coupling's effect on the formation energy.", "The hull is built from a list of measured and predicted phases of these elements, in the same method. Most of those were relaxed by a learned potential and then loosely by DFT, which in a few left the potential's cell as it was.", "In our tests the cohesive energies of 22 transition metals missed by 0.4 eV per atom on average, and a compound carries its elements' errors in proportion.", "Without spin–orbit coupling, which lowers free atoms of Tl, Pb, Bi and Po, the cohesive energy is too high.", "A label such as O1 counts that element's sites, in the structure's order.", "The formation energy is relative to bcc Na, hcp Tl, hcp Os and O₂ molecules.", "Our list of phases has no other structure of this formula, so none was compared.", "Its two gaps alone don't show whether spin–orbit coupling has inverted the bands."], "caution": "Some of these results are doubtful; see the notes after them.", "structure": {"cell": {"a": 5.852, "b": 9.766, "c": 6.213, "beta": 105.82}, "sites": [["Na", "4g", 0, 0.3412, 0], ["Tl", "4h", 0, 0.1732, 0.5], ["Os", "2a", 0, 0, 0], ["O", "4i", 0.1972, 0, 0.801], ["O", "8j", 0.1862, 0.1349, 0.1714]], "relaxed_in": "r²SCAN", "before_relaxation": {"source": "a calculated one from the Alexandria database", "space_group": "C2/m", "cell": {"a": 5.963, "b": 9.969, "c": 6.308, "beta": 106.05}, "sites": [["Na", "4g", 0, 0.3408, 0], ["Tl", "4h", 0, 0.1715, 0.5], ["Os", "2a", 0, 0, 0], ["O", "4i", 0.1965, 0, 0.8024], ["O", "8j", 0.186, 0.1341, 0.1719]]}}, "values": {"formation_energy_eV_per_atom": -1.222, "energy_above_hull_meV_per_atom": 35, "cohesive_energy_eV_per_atom": 4.08, "band_gap_eV": 0.17, "gap_is_direct": false, "least_direct_gap_eV": 0.25, "density_g_per_cm3": 7.2, "volume_Å3_per_atom": 15.53, "magnetic_order": "none", "formation_energy_with_spin_orbit_eV_per_atom": -1.194, "band_gap_with_spin_orbit_eV": 0.07, "least_direct_gap_with_spin_orbit_eV": 0.16, "dimensions_of_bonding": 3, "is_polar": false, "nearest_neighbours_Å": {"Os–O": 1.85, "Na–O": 2.37, "Tl–O": 2.55}, "neighbours": {"Na": "6 O (2 at 2.37, 2 at 2.40 and 2 at 2.42 Å)", "Tl": "6 O (2 at 2.55, 2 at 2.59 and 2 at 3.00 Å) and 3 Tl (2 at 3.29 and 1 at 3.38 Å)", "Os": "6 O (4 at 1.85 and 2 at 1.91 Å) [OsO₆ octahedron]", "O1": "1 Os at 1.91 Å, 2 Na at 2.42 Å and 2 Tl at 2.55 Å", "O2": "1 Os at 1.85 Å, 2 Na at 2.37 and 2.40 Å and 2 Tl at 2.59 and 3.00 Å"}, "shortest_distances_of_other_pairs_Å": {"Na–Na": 3.1, "Na–Os": 3.31, "Na–Tl": 3.51, "Tl–Os": 3.54}, "lowest_mixture_of_other_formulas": [{"formula": "Na2OsO4", "space_group": "Pba2", "share_of_atoms": 0.382, "formation_energy_eV_per_atom": -1.529, "structure_is_by_analogy": true}, {"formula": "Tl3OsO5", "space_group": "P3_1", "share_of_atoms": 0.327, "formation_energy_eV_per_atom": -0.978, "structure_is_by_analogy": true}, {"formula": "NaTlO2", "space_group": "R-3m", "share_of_atoms": 0.291, "formation_energy_eV_per_atom": -1.212, "structure_is_from": "the Materials Project"}], "energy_above_that_mixture_meV_per_atom": 35}, "notes_on_the_results": {"notes": ["With a gap as narrow as this crystal's, r²SCAN can put the wrong valley lowest, as it does in Ge.", "Through its 6 O, Na shares edges with 3 Na, 4 Tl and 3 Os, and corners with 4 Tl. Through its 6 O, Tl shares edges with 4 Na, 3 Tl and 2 Os, and corners with 4 Na and 2 Os. Through its 6 O, Os shares edges with 6 Na and 4 Tl, and corners with 4 Tl.", "No moments survive from a start with parallel spins.", "The band gap is indirect, from Γ to the zone-boundary point k = (0, 1, 0.5). The least direct gap lies at the zone-boundary point k = (0, 1, 0.5). Here k is in the reciprocal axes of the conventional cell.", "In r²SCAN, a gap as narrow as this crystal's is often half the real one, or less."]}, "run_times": {"relaxation_and_ground_state": ["The learned potential PET-MAD, first guess at the structure, which DFT may not use (11 atoms): 10 s on 4 vCPUs (AMD EPYC).", "Our DFT code, r²SCAN single point, 6 runs (11 atoms): from 7 s (84 k-points) to 20 s (245 k-points) on 4 vCPUs (Intel Xeon), summing to 75 s.", "Our DFT code, r²SCAN relaxation (11 atoms, 5×5×5 k-mesh, 6 steps): 6 s on 16 vCPUs (AMD EPYC).", "Our DFT code, r²SCAN single point with band energies (11 atoms, 160 k-points, bands at 210 k-points): 15 s on 16 vCPUs (Intel Xeon).", "Our DFT code, r²SCAN single point with band energies (11 atoms, 160 k-points, bands at 10 k-points): 10 s on 4 vCPUs (Intel Xeon).", "Our DFT code, r²SCAN+SOC single point with band energies, 2 runs (11 atoms, 84 k-points): 5 s (bands at 9 k-points) and 7 s (with a search for the band edges over many further k-points) on 16 vCPUs (AMD EPYC).", "Together these used 15 vCPU-minutes."]}}